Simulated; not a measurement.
{"formula": "Ba2CaH6", "space_group": "P-3m1", "property": "spin–orbit splittings at the band edges", "method": {"name": "r²SCAN with spin–orbit coupling", "program": "dft", "known_error": "In our tests on 11 semiconductors with no atom heavier than tellurium, r²SCAN's split-off energies were typically 5% under the measured ones (in Carrier and Wei, arXiv:cond-mat/0403409), while its gaps are usually too narrow, and its spin splittings have had only one test against measurement (Sakano et al., arXiv:1205.3005)."}, "notes": ["The bands, and so the gap, were made self-consistent with spin–orbit coupling, with no atom moved.", "The crystal has an inversion, which with time reversal keeps every level twofold, so no band's spins are split.", "Coordinates of k are in the reciprocal axes of the conventional cell.", "The remaining notes are on the crystal's structure and ground state.", "The gap in r²SCAN is typically 20 to 30% too narrow, by our tests."], "structure": {"cell": {"a": 6.181, "c": 4.396}, "sites": [["Ba", "2d", "1/3", "2/3", 0.2695], ["Ca", "1a", 0, 0, 0], ["H", "6i", 0.1839, 0.8161, 0.7624]], "relaxed_in": "r²SCAN", "starting_structure": "a guess, made by putting other elements into another crystal's structure, and relaxing or resizing it with learned potentials"}, "values": {"r²SCAN_gap_without_the_coupling_eV": 2.58, "r²SCAN_gap_with_the_coupling_eV": 2.58, "valence_top_at": "K", "conduction_bottom_at": "near k = (0, 0.45, 0.32)", "valence_spin_splitting_meV": 0, "valence_spin_splitting_coefficient_α_eV_Å": 0, "conduction_spin_splitting_meV": 0, "conduction_spin_splitting_coefficient_α_eV_Å": 0}, "ground_state": {"method": "r²SCAN", "program": "dft", "energy_above_hull_meV_per_atom": 46, "magnetic_order": "none"}, "notes_on_the_results": {"notes": ["Without the coupling, neither edge is a threefold level that lies clear of the other bands, so no split-off energy is given."]}, "run_times": {"this_property": ["r²SCAN+SOC single point with band energies (9 atoms, 72 k-points, with a search for the band edges over many further k-points): 4 s on 16 vCPUs (Intel Xeon)."]}}